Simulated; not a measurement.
{"formula": "Bi2MnTe4", "space_group": "C2/m", "property": "orbital make-up of the electronic states", "method": {"name": "r²SCAN+rVV10, with Löwdin's projections of the states", "program": "our DFT code", "known_error": "In our tests on 61 crystals, our DFT code and VASP agreed within 0.05 eV on a centre and 1 point on a share nine times in ten, but another choice of orbitals often changes a share by 10 to 60% of itself, and typically moves a centre by 0.1 eV, or by 0.3 for an early metal's d and 0.7 for a metal's p."}, "notes": ["Our DFT code projects the states on free atoms' orbitals, made orthogonal by Löwdin's method, and our own script averages over energy, so counts and shares are approximate.", "A shell's centre is the mean energy of the middle 80% of its filled states, over all its element's atoms, and its marks are the means around their 10% and 90% points. Its count includes its share of the bonds, so a formally empty shell has one too.", "Energies are from the valence-band top, and states are counted down to −12 eV, or −17 for Bi 6s, Bi 6p, Te 5s and Te 5p. A shell may have gaps between its marks, so its centre is a mean and needn't be a level. Weight in a distant band can pull a mark far out, and the centre too.", "The shares of the highest filled and the lowest empty state are means over any states that are degenerate with them. Those within 0.3 eV can differ, since a flatter band nearby can outweigh that state.", "The rest of the states lies in shells that aren't named, such as most elements' outer s, or in no orbital, as between the atoms. Most metals' empty p shells aren't projected on, so their neighbours' counts and shares take in part of that weight.", "These states are calculated without spin–orbit coupling, which would split Bi 6p and Te 5p, and could mix or swap the make-up of the band edges.", "The remaining notes are on the crystal's structure and ground state.", "A non-collinear magnetic order, of which none was calculated, may be lower.", "The ground state's band edges weren't searched for again with spin–orbit coupling, so its gap with that may be too wide. The ground state's two gaps alone don't show whether spin–orbit coupling has inverted the bands.", "Without spin–orbit coupling, the gap in r²SCAN+rVV10 of a compound of Pb, Bi or Po can be far wider than the real one, as it is in PbTe and Bi₂Te₃.", "With spin–orbit coupling a gap in r²SCAN+rVV10 is usually too narrow, unless the bands are inverted, so it needn't be nearer the real one than the gap without.", "r²SCAN+rVV10 can choose the wrong magnetic order, or give one to a crystal that really has none."], "caution": "The crystal's structure or ground state is in some doubt; see the notes after the results.", "structure": {"cell": {"a": 14.202, "b": 4.324, "c": 16.332, "beta": 115.98}, "sites": [["Bi", "4i", 0.2228, 0, 0.3756], ["Bi", "4i", 0.3531, 0, 0.1377], ["Mn", "2a", 0, 0, 0], ["Mn", "2c", 0, 0, 0.5], ["Te", "4i", 0.0179, 0, 0.1772], ["Te", "4i", 0.168, 0, 0.6809], ["Te", "4i", 0.3411, 0, 0.9528], ["Te", "4i", 0.4051, 0, 0.5617]], "relaxed_in": "r²SCAN+rVV10", "starting_structure": "a guess, made by putting other elements into another crystal's structure, and relaxing or resizing it with learned potentials"}, "values": {"filled_shells": {"Bi 6s": {"electrons_per_atom": 2.0, "centre_eV": -10.92, "lower_mark_eV": -12.9, "upper_mark_eV": -5.2}, "Bi 6p": {"electrons_per_atom": 2.6, "centre_eV": null, "lower_mark_eV": null, "upper_mark_eV": -1.6}, "Mn 3d": {"electrons_per_atom": 5.4, "centre_eV": -3.28, "lower_mark_eV": -4.1, "upper_mark_eV": -1.5}, "Te 5s": {"electrons_per_atom": 1.9, "centre_eV": -10.83, "lower_mark_eV": -12.5, "upper_mark_eV": -7.8}, "Te 5p": {"electrons_per_atom": 4.5, "centre_eV": -2.41, "lower_mark_eV": -4.7, "upper_mark_eV": -0.6}}, "shares_within_0.3_eV_of_the_valence_band_top_percent": {"Te 5p": 75, "Mn 3d": 13, "Bi 6p": 6, "Bi 6s": 3, "Te 5s": 1, "the rest": 2}, "shares_within_0.3_eV_of_the_conduction_band_bottom_percent": {"Bi 6p": 52, "Te 5p": 25, "Mn 3d": 8, "Te 5s": 5, "Bi 6s": 1, "the rest": 9}, "shares_of_the_highest_filled_state_percent": {"Te 5p": 75, "Mn 3d": 14, "Bi 6p": 5, "Bi 6s": 3, "Te 5s": 1, "the rest": 3}, "shares_of_the_lowest_empty_state_percent": {"Bi 6p": 58, "Te 5p": 22, "Te 5s": 8, "Mn 3d": 3, "Bi 6s": 1, "the rest": 9}}, "ground_state": {"method": "r²SCAN+rVV10", "program": "our DFT code", "energy_above_hull_meV_per_atom": 25, "magnetic_order": "antiferromagnetic"}, "notes_on_the_results": {"notes": ["Part of Bi 6p lies far down, among the s bands, which pull its lower mark down to −9.1 eV, and can pull its centre too, which comes out at −3.64 eV, so neither is given as a value.", "The remaining notes are on the crystal's structure and ground state.", "Another structure of this formula, a measured one (COD 7210230) in space group R-3m, lies 13 meV per atom below the crystal."]}, "run_times": {"this_property": ["Our DFT code, r²SCAN+rVV10 single point with density of states (28 atoms, 54 k-points, 260-point k-mesh for the density of states, spin-polarised): 5.7 min on 16 vCPUs (AMD EPYC)."]}}